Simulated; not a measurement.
{"formula": "Ba4PdRe2O12", "space_group": "C2/m", "property": "relaxed structure and formation energy", "method": {"name": "r²SCAN", "program": "dft", "known_error": "On oxides and halides in our tests, it missed measured formation enthalpies by 0.07 eV per atom and volumes by 1% on average. Its competing phases and elements may have used any of our builds. Put on one zero, their energies agreed within 0.13 meV per atom in nine of ten, but about one magnetic run in fifty ended in another state."}, "notes": ["A learned potential took the relaxation's first steps, and DFT finished it. No distortion of lower symmetry was looked for, except any that an order of spins or orbitals brings, so the crystal may be unstable against one.", "The values with spin–orbit coupling rest on a further run, with no atom moved. All the others leave it out.", "The hull is built from a list of measured and predicted phases of these elements, in the same method. Most of those were relaxed by a learned potential and then loosely by DFT, which in a few left the potential's cell as it was.", "In our tests the cohesive energies of 22 transition metals missed by 0.4 eV per atom on average, and a compound carries its elements' errors in proportion.", "A label such as Ba1 counts that element's sites, in the structure's order.", "The formation energy is relative to bcc Ba, fcc Pd (ferromagnetic in r²SCAN, unlike the real metal; the moments lower that metal by about 10 meV per Pd atom), hcp Re and O₂ molecules.", "Our list of phases has no other structure of this formula, so none was compared.", "In our tests on compounds of Rh, Ir, Pd, Pt or Au with oxygen or a halogen, the gap in r²SCAN was typically 30 to 50% narrower than HSE06's, which may itself be too wide."], "structure": {"cell": {"a": 10.355, "b": 5.59, "c": 9.858, "beta": 105.88}, "sites": [["Ba", "4i", 0.1379, 0, 0.3949], ["Ba", "4i", 0.275, 0, 0.8616], ["Pd", "2a", 0, 0, 0], ["Re", "4i", 0.4417, 0, 0.2641], ["O", "4i", 0.2789, 0, 0.1282], ["O", "4i", 0.3787, 0, 0.6321], ["O", "8j", 0.0011, 0.2508, 0.1495], ["O", "8j", 0.1097, 0.2635, 0.6361]], "relaxed_in": "r²SCAN", "before_relaxation": {"source": "a guess, made by putting other elements into another crystal's structure, and relaxing or resizing it with learned potentials", "space_group": "C2/m", "cell": {"a": 10.354, "b": 5.571, "c": 9.859, "beta": 105.49}, "sites": [["Ba", "4i", 0.1387, 0, 0.3951], ["Ba", "4i", 0.2727, 0, 0.8601], ["Pd", "2a", 0, 0, 0], ["Re", "4i", 0.4428, 0, 0.2643], ["O", "4i", 0.2817, 0, 0.1275], ["O", "4i", 0.3794, 0, 0.631], ["O", "8j", 0.0039, 0.2508, 0.1505], ["O", "8j", 0.1103, 0.2624, 0.6366]]}}, "values": {"formation_energy_eV_per_atom": -2.362, "energy_above_hull_meV_per_atom": 0, "cohesive_energy_eV_per_atom": 5.59, "band_gap_eV": 1.45, "gap_is_direct": true, "least_direct_gap_eV": 1.45, "density_g_per_cm3": 7.38, "volume_Å3_per_atom": 14.44, "magnetic_order": "none", "formation_energy_with_spin_orbit_eV_per_atom": -2.355, "band_gap_with_spin_orbit_eV": 1.38, "least_direct_gap_with_spin_orbit_eV": 1.38, "dimensions_of_bonding": 3, "is_polar": false, "nearest_neighbours_Å": {"Re–O": 1.81, "Pd–O": 2.03, "Ba–O": 2.62}, "neighbours": {"Ba1": "12 O at 2.81 to 3.34 Å [BaO₁₂ anticuboctahedron]", "Ba2": "10 O at 2.62 to 3.16 Å [2 more O at 3.44 Å]", "Pd": "6 O (4 at 2.03 and 2 at 2.82 Å) [PdO₄ square]", "Re": "6 O at 1.81 to 1.99 Å [ReO₆ octahedron, uneven bonds, angles 84 to 96°]", "O1": "1 Re at 1.84 Å, 4 Ba (1 at 2.62, 2 at 2.86 and 1 at 3.34 Å) and 1 Pd at 2.82 Å", "O2 and O4": "1 Re at 1.81 to 1.86 Å and 4 Ba at 2.76 to 3.02 Å", "O3": "1 Re at 1.99 Å, 1 Pd at 2.03 Å (Re–O–Pd 162°) and 3 Ba (1 at 2.73, 1 at 2.82 and 1 at 3.16 Å)"}, "shortest_distances_of_other_pairs_Å": {"Ba–Pd": 3.48, "Ba–Re": 3.48, "Ba–Ba": 3.85, "Pd–Re": 3.98}, "lowest_mixture_of_other_formulas": [{"formula": "Ba5Re3O16", "space_group": "P6_3cm", "share_of_atoms": 0.561, "formation_energy_eV_per_atom": -2.474, "structure_is_from": "the Materials Project"}, {"formula": "Ba16Re6O37", "space_group": "C2/m", "share_of_atoms": 0.345, "formation_energy_eV_per_atom": -2.635, "structure_is_from": "the Materials Project"}, {"formula": "PdO", "space_group": "P4_2/mmc", "share_of_atoms": 0.082, "formation_energy_eV_per_atom": -0.586, "structure_is_from": "the Materials Project"}, {"formula": "Pd", "share_of_atoms": 0.012}], "energy_above_that_mixture_meV_per_atom": -16}, "notes_on_the_results": {"notes": ["Through its 12 O, Ba1 shares faces with 7 Ba, 1 Pd and 3 Re, and corners with 7 Ba and 3 Re. Through its 10 O, Ba2 shares faces with 4 Ba, 1 Pd and 3 Re, edges with 2 Ba and 2 Pd, and corners with 7 Ba and 1 Re. Through its 6 O, Pd shares faces with 4 Ba, edges with 4 Ba, and corners with 6 Re. Through its 6 O, Re shares faces with 6 Ba, and corners with 4 Ba and 3 Pd.", "The relaxed crystal is itself among the listed phases, one built by analogy with a form of Ba₄NiRe₂O₁₂.", "No moments survive from a start with parallel spins.", "The band gap is direct, at the zone-boundary point k = (1, 0, 0). Here k is in the reciprocal axes of the conventional cell."]}, "run_times": {"relaxation_and_ground_state": ["The learned potential PET-MAD, first guess at the structure, which DFT may not use (19 atoms): 18 s on 4 vCPUs (AMD EPYC).", "r²SCAN single point, 2 runs (19 atoms): 12 s (24 k-points) and 25 s (32 k-points, spin-polarised) on 4 vCPUs (Intel Xeon).", "r²SCAN single point (19 atoms, 147 k-points): 12 s on 16 vCPUs (Intel Xeon).", "r²SCAN relaxation (19 atoms, 32 k-points, 8 steps): 19 s on 16 vCPUs (Intel Xeon).", "r²SCAN single point with band energies (19 atoms, 32 k-points, bands at 81 k-points): 12 s on 16 vCPUs (Intel Xeon).", "r²SCAN single point with band energies (19 atoms, 32 k-points, bands at 6 k-points): 16 s on 4 vCPUs (Intel Xeon).", "r²SCAN+SOC single point with band energies (19 atoms, 24 k-points, bands at 12 k-points): 9 s on 16 vCPUs (Intel Xeon).", "Together these used 19 vCPU-minutes."]}}